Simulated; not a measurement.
{"material": "amorphous As₄₅Te₅₅", "nominal_atomic_percent": {"As": 45.0, "Te": 55.0}, "how_its_cells_were_made": "A learned potential (a NEP) cooled 6 melts of about 100 atoms (starting temperature 1200 K) at 0.7 K/ps, under 0.3 GPa, and another, PET-MAD, annealed them. VASP, in r²SCAN+rVV10 without spin, then relaxed each glass's atoms and volume at 0 K. The melts were cooled under a load, which was chosen to bring six trial glasses near their measured densities. So fast a quench leaves more disorder than a real glass has, and the composition may really crystallise or unmix.", "cell": "Number 4 of 6. One cell's values scatter about the glass's.", "atoms_in_the_cell": {"As": 46, "Te": 56}, "structure": {"method": "A learned potential's quench, last relaxed in r²SCAN+rVV10 by our DFT code.", "cubic_cell_side_angstrom": 14.929, "positions_angstrom": {"As": [[11.86, 4.34, 2.92], [11.93, 5.53, 6.8], [9.76, 9.59, 4.94], [14.7, 12.34, 10.88], [14.75, 3.99, 11.73], [6.43, 6.31, 7.83], [14.14, 9.96, 10.33], [5.29, 10.92, 7.37], [14.7, 9.12, 13.92], [7.15, 3.69, 0.92], [0.85, 12.56, 0.98], [9.56, 4.76, 6.8], [6.42, 5.11, 12.46], [9.33, 8.2, 7.2], [12.81, 3.87, 5.17], [5.49, 1.43, 2.39], [9.34, 11.69, 6.24], [8.35, 1.23, 8.18], [12.48, 3.81, 8.54], [0.04, 2.45, 1.53], [13.42, 2.07, 10.97], [13.65, 5.98, 2.51], [14.85, 11.58, 13.87], [0.93, 13.26, 8.9], [7.8, 3.05, 9.81], [1.74, 8.36, 0.26], [8.33, 8.63, 12.99], [3.26, 3.39, 3.62], [8.94, 12.75, 13.19], [7.82, 1.64, 14.56], [8.91, 3.21, 2.59], [6.9, 14.78, 1.06], [11.69, 8.67, 7.85], [1.86, 0.33, 10.08], [3.76, 6.69, 5.12], [14.66, 11.21, 2.72], [0.07, 0.59, 6.55], [14.89, 5.02, 4.48], [0.85, 2.83, 3.82], [13.22, 12.22, 6.69], [1.11, 9.17, 11.81], [13.69, 14.22, 8.17], [1.6, 14.81, 12.52], [1.78, 11.54, 12.18], [2.42, 2.07, 13.34], [6.31, 13.15, 6.98]], "Te": [[5.76, 3.8, 8.27], [11.71, 8.46, 1.21], [11.31, 3.14, 12.19], [7.25, 1.96, 4.27], [14.09, 0.67, 13.11], [6.63, 7.46, 11.32], [2.37, 1.37, 0.95], [8.14, 10.25, 8.26], [13.57, 0.43, 4.36], [3.3, 10.39, 14.71], [4.15, 9.46, 3.44], [3.14, 4.28, 6.1], [0.27, 7.85, 6.75], [13.7, 5.72, 9.98], [2.86, 10.65, 5.75], [11.75, 2.85, 14.89], [7.92, 14.52, 11.53], [12.32, 9.03, 5.32], [4.01, 14.5, 3.64], [1.1, 12.54, 4.62], [6.65, 9.37, 4.68], [14.86, 3.0, 7.58], [9.56, 4.9, 9.47], [3.24, 5.83, 2.64], [4.35, 14.79, 6.34], [1.48, 6.19, 8.69], [2.27, 3.77, 10.63], [7.61, 10.89, 11.88], [13.47, 14.01, 1.16], [11.52, 11.29, 8.5], [4.41, 5.49, 14.17], [4.37, 14.32, 10.1], [5.66, 9.02, 0.54], [9.17, 9.87, 0.94], [6.4, 6.33, 5.05], [11.76, 6.8, 13.91], [0.76, 10.13, 8.22], [5.31, 13.97, 14.04], [4.17, 7.54, 8.17], [4.98, 1.68, 12.93], [8.49, 5.19, 14.1], [11.45, 13.72, 5.32], [9.65, 5.67, 3.34], [7.25, 12.44, 4.6], [11.39, 12.72, 12.25], [0.94, 8.85, 2.73], [10.36, 11.54, 2.87], [6.59, 11.59, 1.01], [14.84, 4.88, 0.46], [10.22, 2.19, 6.6], [10.8, 8.51, 11.99], [11.91, 12.04, 0.01], [4.18, 11.58, 9.66], [2.84, 6.14, 12.02], [10.12, 0.7, 0.6], [10.06, 14.91, 9.75]]}}, "density": {"method": "The volume that VASP's r²SCAN+rVV10 gave after the learned potential's quench.", "known_error": "It was about 4% under the measured density in 32 chalcogenide glasses and films.", "g_per_cm3": 5.29}, "thermal_conductivity": {"method": "Calculated by the harmonic theory of Allen and Feldman, in r²SCAN+rVV10 without spin, by our plane-wave PAW DFT code. That relaxed the cell's atoms again at its volume, to 0.003 eV/Å, and found its force constants by perturbation theory, at 300 eV and Γ. They were interpolated to 4×4×4 wavevectors, with the long-ranged forces of the Born charges. A mode's diffusivity sums its couplings to the others by the heat flux, and we gave that sum's delta function a Gaussian's standard deviation of 0.3 meV, which is four spacings of the lower half of the modes. The modes have Bose–Einstein statistics, and the structure is frozen at every temperature. Anharmonicity, the long free paths of sound waves, any electrons' heat and a film's interfaces are left out.", "known_error": "It usually reads low, and it failed its check on changes. For about 35 chalcogenide glasses and films at room temperature, it gave a median of about 0.75 of the measured value, and 0.6 to 1.15 for eight in ten. Most bulk selenides read about 0.7, as did Ge₂Sb₂Te₅, the best-measured film, while one laboratory's films and two Te-rich glasses mostly read high. It followed the changes among bulk Ge–Ga–Se glasses, but among like tellurides it did worse than assuming none. Other temperatures are unchecked, and many such glasses soften or crystallise below 600 K.", "cautions": ["Some of these results are doubtful; see the notes after them."], "at_300_k_w_per_m_k": 0.132, "along_x_y_and_z_at_300_k_w_per_m_k": [0.145, 0.11, 0.141], "by_temperature_w_per_m_k": {"100 K": 0.124, "150 K": 0.129, "200 K": 0.131, "250 K": 0.132, "300 K": 0.132, "400 K": 0.133, "500 K": 0.133, "600 K": 0.133}, "notes_on_the_results": {"cautions": ["In this cell, some interpolated modes away from Γ are imaginary, and are left out."]}}, "dielectric_response": {"method": "Perturbation theory in r²SCAN+rVV10 by our DFT code, on one shifted k-point, with the ions' part from the harmonic modes at Γ. One soft mode can dominate that part in a cell.", "known_error": "These weren't checked against measurements, and defect levels in a quenched cell's gap can inflate them. In 99 chalcogenide cells the electronic constant was a median 6% above that of a method in VASP, and the static one 9%. In this cell, the program warned that the k-points may be too few for this response.", "electronic_dielectric_constant": 17.2, "static_dielectric_constant": 29.7, "mean_born_charges_e": {"As": 0.73, "Te": -0.6}}, "run_times": ["r²SCAN+rVV10 relaxation, perturbation theory with a field and Allen–Feldman sums in our DFT code (102 atoms): 2,787 s on 16 vCPUs (AMD EPYC)."]}